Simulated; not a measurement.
{"formula": "La8Cu2Au", "space_group": "C2/m", "property": "Bader charges", "method": {"name": "r²SCAN, with Bader's analysis of the density", "program": "our DFT code", "known_error": "In our tests on over 100 crystals, our DFT code's and VASP's mean charges of an element differed by 0.01 e in the median, and by about 0.3 e at most, in perchlorates, where our DFT code's match a calculation with all the electrons."}, "notes": ["Sites are numbered by element in the order of the structure's list, and are given only where an element's atoms differ by 0.05 e or more.", "A Bader charge is not an oxidation state: in a salt it's usually smaller, and in an alloy it also counts how the atoms share the space.", "Our own script averages the atoms' charges, and gives any maximum of the density on a bond between two like atoms of a non-metal or metalloid to those atoms.", "Electrons between the atoms, as in an electride, count as an atom's unless the density has a maximum there.", "The values leave out spin–orbit coupling."], "structure": {"cell": {"a": 18.831, "b": 5.284, "c": 7.08, "beta": 107.72}, "sites": [["La", "4i", 0.0891, 0, 0.4699], ["La", "4i", 0.1745, 0, 0.0043], ["La", "4i", 0.3032, 0, 0.6484], ["La", "4i", 0.4718, 0, 0.2168], ["Cu", "4i", 0.3242, 0, 0.258], ["Au", "2a", 0, 0, 0]], "relaxed_in": "r²SCAN", "starting_structure": "a calculated one from the Alexandria database"}, "values": {"mean_charges_e": {"La": 0.69, "Cu": -1.71, "Au": -2.09}, "charges_of_unlike_sites_e": {"La1": 0.41, "La2": 0.94, "La3": 0.56, "La4": 0.84}, "mean_basin_volumes_Å3": {"La": 29.9, "Cu": 29.4, "Au": 37.4}}, "ground_state": {"method": "r²SCAN", "program": "our DFT code", "energy_above_hull_meV_per_atom": 23, "magnetic_order": "none"}, "run_times": {"this_property": ["Our DFT code, r²SCAN single point with Bader charges (11 atoms, 315 k-points): 13 s on 16 vCPUs (AMD EPYC)."]}}